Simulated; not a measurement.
{"formula": "Sr3Zn2O4Cl2", "space_group": "I4/mmm", "property": "relaxed structure and formation energy", "method": {"name": "r²SCAN", "program": "dft", "known_error": "On oxides and halides in our tests, it missed measured formation enthalpies by 0.07 eV per atom and volumes by 1% on average. Its competing phases and elements may have used any of our builds. Put on one zero, their energies agreed within 0.13 meV per atom in nine of ten, but about one magnetic run in fifty ended in another state."}, "notes": ["A learned potential took the relaxation's first steps, and DFT finished it. No distortion of lower symmetry was looked for, except any that an order of spins or orbitals brings, so the crystal may be unstable against one.", "The hull is built from a list of measured and predicted phases of these elements, in the same method. Most of those were relaxed by a learned potential and then loosely by DFT, which in a few left the potential's cell as it was.", "A label such as Sr1 counts that element's sites, in the structure's order.", "The formation energy is relative to fcc Sr (ferromagnetic in r²SCAN, unlike the real metal; the moments lower that metal by about 8 meV per Sr atom), hcp Zn, O₂ molecules and Cl₂ molecules.", "Our list of phases has no other structure of this formula, so none was compared.", "The gap of an oxide of Zn, Cd, In or tetravalent Sn in r²SCAN is often half the real one."], "values": {"formation_energy_eV_per_atom": -2.423, "energy_above_hull_meV_per_atom": 60, "cohesive_energy_eV_per_atom": 4.45, "band_gap_eV": 0.89, "gap_is_direct": false, "least_direct_gap_eV": 1.95, "density_g_per_cm3": 4.83, "volume_Å3_per_atom": 16.51, "magnetic_order": "none", "dimensions_of_bonding": 3, "is_polar": false, "nearest_neighbours_Å": {"Zn–O": 2.03, "Sr–O": 2.58, "Zn–Cl": 2.71}, "neighbours": {"Sr1": "8 O at 2.65 Å [SrO₈ cube]", "Sr2": "4 O at 2.58 Å, 5 Cl (4 at 3.09 and 1 at 3.28 Å) and 4 Zn at 3.26 Å", "Zn": "4 O at 2.03 Å and 1 Cl at 2.71 Å [ZnO₄Cl square pyramid]", "O": "2 Zn at 2.03 Å (177° apart) and 4 Sr (2 at 2.58 and 2 at 2.65 Å)", "Cl": "1 Zn at 2.71 Å and 5 Sr (4 at 3.09 and 1 at 3.28 Å)"}, "shortest_distances_of_other_pairs_Å": {"Sr–Sr": 3.31, "Zn–Zn": 3.52}, "lowest_mixture_of_other_formulas": [{"formula": "SrZnO2", "space_group": "Pnma", "share_of_atoms": 0.606, "formation_energy_eV_per_atom": -2.323, "structure_is_from": "the Materials Project"}, {"formula": "Sr4OCl6", "space_group": "P6_3mc", "share_of_atoms": 0.333, "formation_energy_eV_per_atom": -2.928, "structure_is_from": "the Materials Project"}, {"formula": "ZnO", "space_group": "P6_3mc", "share_of_atoms": 0.061, "formation_energy_eV_per_atom": -1.636, "structure_is_from": "the Materials Project"}], "energy_above_that_mixture_meV_per_atom": 60}, "structure": {"cell": {"a": 4.052, "c": 22.114}, "sites": [["Sr", "2a", 0, 0, 0], ["Sr", "4e", 0, 0, 0.1498], ["Zn", "4e", 0, 0, 0.4204], ["O", "8g", 0, 0.5, 0.0774], ["Cl", "4e", 0, 0, 0.2981]], "relaxed_in": "r²SCAN", "before_relaxation": {"source": "a calculated one from the Open Quantum Materials Database", "space_group": "I4/mmm", "cell": {"a": 4.071, "c": 21.777}, "sites": [["Sr", "2a", 0, 0, 0], ["Sr", "4e", 0, 0, 0.1522], ["Zn", "4e", 0, 0, 0.4205], ["O", "8g", 0, 0.5, 0.0783], ["Cl", "4e", 0, 0, 0.2959]]}}, "notes_on_the_results": {"notes": ["Through its 8 O, Sr1 shares faces with 2 Sr, edges with 4 Sr and 8 Zn, and corners with 8 Sr. Through its 4 O and 5 Cl, Sr2 shares faces with 5 Sr and 4 Zn, edges with 4 Sr, and corners with 8 Sr and 1 Zn. Through its 4 O and 1 Cl, Zn shares faces with 4 Sr, edges with 4 Sr, and corners with 1 Sr and 4 Zn (Zn–O–Zn 177°).", "No moments survive from a start with parallel spins.", "The band gap is indirect, from the zone-boundary point k = (0.5, 0.5, 0.5) to Γ. The least direct gap lies at the zone-boundary point k = (0.5, 0.5, 0). Here k is in the reciprocal axes of the conventional cell."]}, "run_times": {"relaxation_and_ground_state": ["The learned potential PET-MAD, first guess at the structure, which DFT may not use (11 atoms): 13 s on 4 vCPUs (AMD EPYC).", "r²SCAN single point, 2 runs (11 atoms): 8 s (49 k-points, spin-polarised) and 13 s (243 k-points) on 4 vCPUs (Intel Xeon).", "r²SCAN relaxation (11 atoms, 49 k-points, 5 steps): 9 s on 4 vCPUs (Intel Xeon).", "r²SCAN single point with band energies, 2 runs (11 atoms, 49 k-points): 7 s (bands at 16 k-points) and 9 s (bands at 52 k-points) on 4 vCPUs (Intel Xeon).", "Together these used 3.9 vCPU-minutes."]}}